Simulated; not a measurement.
{"formula": "Tl2SnCl6", "space_group": "Fm-3m", "property": "relaxed structure and formation energy", "method": {"name": "r²SCAN+rVV10", "program": "our DFT code", "known_error": "On compounds with a large volume per atom in our tests, it missed measured formation enthalpies by 0.06 eV per atom and volumes by 1.7% on average. Its competing phases and elements may have used one too. Put on one zero, their energies agreed within 0.13 meV per atom in nine of ten, but about one magnetic run in fifty ended in another state."}, "notes": ["A learned potential took the relaxation's first steps, and DFT finished it. No distortion of lower symmetry was looked for, except any that an order of spins or orbitals brings, so the crystal may be unstable against one.", "The values with spin–orbit coupling rest on a further run, with no atom moved. All the others leave it out. In our tests on six compounds, our DFT code and VASP differed by 0.01 eV per atom on average in the coupling's effect on the formation energy.", "The hull is built from a list of measured and predicted phases of these elements, in the same method. Most of those were relaxed by a learned potential and then loosely by DFT, which in a few left the potential's cell as it was.", "Without spin–orbit coupling, which lowers free atoms of Tl, Pb, Bi and Po, the cohesive energy is too high.", "The formation energy is relative to hcp Tl, grey Sn and Cl₂ molecules.", "Our list of phases has no other structure of this formula, so none was compared.", "Without spin–orbit coupling, the gap in r²SCAN+rVV10 of a halide of Tl or Pb is typically about 10% too narrow."], "structure": {"cell": {"a": 9.87}, "sites": [["Tl", "8c", 0.25, 0.25, 0.25], ["Sn", "4a", 0, 0, 0], ["Cl", "24e", 0.247, 0, 0]], "relaxed_in": "r²SCAN+rVV10", "before_relaxation": {"source": "a measured one from the Crystallography Open Database", "space_group": "Fm-3m", "cell": {"a": 9.97}, "sites": [["Tl", "8c", 0.25, 0.25, 0.25], ["Sn", "4a", 0, 0, 0], ["Cl", "24e", 0.24, 0, 0]]}}, "values": {"formation_energy_eV_per_atom": -1.31, "energy_above_hull_meV_per_atom": 0, "cohesive_energy_eV_per_atom": 3.09, "band_gap_eV": 2.81, "gap_is_direct": false, "least_direct_gap_eV": 2.84, "density_g_per_cm3": 5.11, "volume_Å3_per_atom": 26.71, "magnetic_order": "none", "formation_energy_with_spin_orbit_eV_per_atom": -1.264, "band_gap_with_spin_orbit_eV": 2.8, "least_direct_gap_with_spin_orbit_eV": 2.82, "dimensions_of_bonding": 3, "is_polar": false, "nearest_neighbours_Å": {"Sn–Cl": 2.44, "Tl–Cl": 3.49}, "neighbours": {"Tl": "12 Cl at 3.49 Å [TlCl₁₂ cuboctahedron]", "Sn": "6 Cl at 2.44 Å [SnCl₆ octahedron]", "Cl": "1 Sn at 2.44 Å and 4 Tl at 3.49 Å"}, "lowest_mixture_of_other_formulas": [{"formula": "Tl5SnCl9", "space_group": "Pmc2_1", "share_of_atoms": 0.667, "formation_energy_eV_per_atom": -1.251, "structure_is_by_analogy": true}, {"formula": "SnCl4", "space_group": "P2_1/c", "share_of_atoms": 0.333, "formation_energy_eV_per_atom": -1.183, "structure_is_from": "the Materials Project"}], "energy_above_that_mixture_meV_per_atom": -81}, "measured": ["Measured at an unlisted temperature: a = 9.970 Å (Zeitschrift für Kristallographie 90, 341, 1935; COD 1010177). Cells that old were often given in kX units, and so may be 0.2% too short. The relaxed volume is 3.0% smaller. In the measured cell, the relaxed fractional coordinates put every atom within 0.07 Å of its measured place.", "The measured refractive index is 1.886, on a powder (Swanson et al., NBS Circular 539, 1956).", "Measured: volume 27.53 Å³/atom (diffraction)."], "notes_on_the_results": {"notes": ["Through its 12 Cl, Tl shares faces with 6 Tl and 4 Sn, and corners with 12 Tl. Through its 6 Cl, Sn shares faces with 8 Tl.", "The relaxed crystal is itself among the listed phases, one from the Materials Project, and the Materials Project or the COD lists a sample in its space group.", "No moments survive from a start with parallel spins.", "The band gap is indirect, from X to Γ. The least direct gap lies at Γ."]}, "run_times": {"relaxation_and_ground_state": ["Our DFT code, r²SCAN+rVV10 single point, 2 runs (9 atoms): 5 s (4×4×4 k-mesh, spin-polarised) and 6 s (3×3×3 k-mesh) on 4 vCPUs.", "Our DFT code, r²SCAN+rVV10 relaxation, 2 runs (9 atoms): 6 s (6×6×6 k-mesh, 2 steps) and 7 s (4×4×4 k-mesh, 6 steps) on 4 vCPUs.", "Our DFT code, r²SCAN+rVV10 single point with band energies, 2 runs (9 atoms, 4×4×4 k-mesh): 7 s (bands at 5 k-points) and 8 s (bands at 20 k-points) on 4 vCPUs (AMD EPYC).", "Our DFT code, r²SCAN+rVV10+SOC single point with band energies (9 atoms, 3×3×3 k-mesh, bands at 7 k-points): 19 s on 4 vCPUs (AMD EPYC).", "Together these used 3.9 vCPU-minutes."]}}